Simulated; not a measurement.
{"formula": "MnZr(AsO4)2", "space_group": "I-4m2", "property": "relaxed structure and formation energy", "method": {"name": "r²SCAN+U (U = 1.7 eV on Mn)", "program": "dft", "known_error": "On oxides and halides with a U in our tests, it missed measured formation enthalpies by 0.03 eV per atom and volumes by 1% on average. Its competing phases and elements may have used any of our builds. Put on one zero, their energies agreed within 0.13 meV per atom in nine of ten, but about one magnetic run in fifty ended in another state."}, "notes": ["A learned potential took the relaxation's first steps, and DFT finished it. No distortion of lower symmetry was looked for, except any that an order of spins or orbitals brings, so the crystal may be unstable against one.", "The hull is built from a list of measured and predicted phases of these elements, in the same method. Most of those were relaxed by a learned potential and then loosely by DFT, which in a few left the potential's cell as it was.", "The energies of the metals with a U, and of O₂, F₂ and Cl₂, each have a shift that is fitted to measured formation enthalpies.", "A label such as As1 counts that element's sites, in the structure's order.", "Our list of phases has no other structure of this formula, so none was compared.", "Its gap is called direct or indirect in the zone of the magnetic cell, which is twice as large as the crystal's primitive cell and folds its bands.", "In our tests on oxides of divalent Mn or Ni, the gap in r²SCAN with a U was mostly too narrow, by up to 1.8 eV.", "r²SCAN+U can choose the wrong magnetic order, or give one to a crystal that really has none."], "values": {"formation_energy_eV_per_atom": -2.194, "energy_above_hull_meV_per_atom": 0, "band_gap_eV": 3.21, "gap_is_direct": false, "least_direct_gap_eV": 3.23, "density_g_per_cm3": 4.97, "volume_Å3_per_atom": 11.81, "magnetic_order": "antiferromagnetic", "kind_of_order_is_decided_in_this_method": true, "net_moment_μB_per_formula_unit": 0.0, "dimensions_of_bonding": 3, "is_polar": false, "nearest_neighbours_Å": {"As–O": 1.68, "Zr–O": 2.15, "Mn–O": 2.19}, "neighbours": {"Mn": "8 O (4 at 2.19 and 4 at 2.39 Å)", "Zr": "8 O (4 at 2.15 and 4 at 2.29 Å) [distorted ZrO₈ triangular dodecahedron]", "As1": "4 O at 1.68 Å [AsO₄ tetrahedron, angles 101 to 114°]", "As2": "4 O at 1.69 Å [AsO₄ tetrahedron, angles 94 to 118°]", "O1": "1 As at 1.68 Å, 1 Zr at 2.15 Å and 1 Mn at 2.39 Å", "O2": "1 As at 1.69 Å, 1 Mn at 2.19 Å and 1 Zr at 2.29 Å"}, "shortest_distances_of_other_pairs_Å": {"Mn–Zr": 3.73}, "lowest_mixture_of_other_formulas": [{"formula": "Zr2O(AsO4)2", "space_group": "C2/m", "share_of_atoms": 0.542, "formation_energy_eV_per_atom": -2.563, "structure_is_by_analogy": true}, {"formula": "Mn2As2O7", "space_group": "C2/m", "share_of_atoms": 0.458, "formation_energy_eV_per_atom": -1.753, "structure_is_from": "the Materials Project"}], "energy_above_that_mixture_meV_per_atom": -2}, "structure": {"cell": {"a": 6.79, "c": 6.148}, "sites": [["Mn", "2a", 0, 0, 0], ["Zr", "2c", 0, 0.5, 0.25], ["As", "2b", 0, 0, 0.5], ["As", "2d", 0, 0.5, 0.75], ["O", "8i", 0.191, 0, 0.6742], ["O", "8i", 0.3173, 0, 0.0628]], "relaxed_in": "r²SCAN+U (U = 1.7 eV on Mn)", "before_relaxation": {"source": "a calculated one from the Alexandria database", "space_group": "I-4m2", "cell": {"a": 6.903, "c": 6.221}, "sites": [["Mn", "2a", 0, 0, 0], ["Zr", "2c", 0, 0.5, 0.25], ["As", "2b", 0, 0, 0.5], ["As", "2d", 0, 0.5, 0.75], ["O", "8i", 0.1901, 0, 0.6776], ["O", "8i", 0.3179, 0, 0.0599]]}}, "notes_on_the_results": {"notes": ["Through its 8 O, Mn shares edges with 4 Zr and 2 As, and corners with 4 As. Through its 8 O, Zr shares edges with 4 Mn and 2 As, and corners with 4 As. Through its 4 O, As1 shares edges with 2 Mn, and corners with 4 Zr. Through its 4 O, As2 shares edges with 2 Zr, and corners with 4 Mn.", "The formation energy is relative to Mn's fitted energy, ω-Zr (not its usual form), black As (not its usual form) and O₂'s fitted energy.", "Occupations of the d shells' natural orbitals, out of 1 for each spin, with U = 1.7 eV on Mn: Mn, majority 1.00 × 3, 0.99, 0.98 and minority 0.07, 0.05, 0.04 × 2, 0.02."]}, "run_times": {"relaxation_and_ground_state": ["The learned potential PET-OMat, first guess at the structure, which DFT may not use (12 atoms): 10 s on 4 vCPUs (AMD EPYC).", "r²SCAN+U single point, 7 runs (spin-polarised): from 12 s (12 atoms, 4×4×4 k-mesh) to 30 s (48 atoms, 16 k-points, light settings) on 4 vCPUs (AMD EPYC), summing to 2.6 min.", "r²SCAN+U single point (24 atoms, 128 k-points, spin-polarised): 34 s on 16 vCPUs (AMD EPYC).", "r²SCAN+U relaxation (12 atoms, 4×4×4 k-mesh, spin-polarised, 6 steps): 22 s on 4 vCPUs (AMD EPYC).", "r²SCAN+U single point with band energies, 2 runs (24 atoms, 128 k-points, spin-polarised): 32 s (bands at 15 k-points) and 33 s (bands at 56 k-points) on 16 vCPUs (AMD EPYC).", "Together these used 39 vCPU-minutes."]}}